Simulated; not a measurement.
{"formula": "La2GeP", "space_group": "Cmcm", "property": "electric field gradients and quadrupole couplings", "method": {"name": "r²SCAN+rVV10", "program": "dft", "known_error": "In our tests on 74 crystals, 83 quadrupole couplings of various elements lay typically 10% from the measured ones, and within 25% four times in five, though small ones can be far off."}, "notes": ["The gradients are for atoms at rest. Vzz is the tensor's principal value of largest size. A coupling is the size of eQVzz/h, for the isotope's tabulated quadrupole moment Q (Stone, IAEA, INDC(NDS)-0833, 2021). A site's number counts its element's sites in the structure's order."], "caution": "Some of these results are doubtful; see the notes after them.", "values": {"sites": {"La1": {"Vzz_1e21_V_per_m2": -5.48, "asymmetry": 0.51, "Vzz_axis": "along b (towards a neighbouring P)", "isotope": "139La", "quadrupole_coupling_size_MHz": 27.3, "highest_NQR_line_MHz": 5.69}, "La2": {"Vzz_1e21_V_per_m2": 8.46, "asymmetry": 0.19, "Vzz_axis": "along b (towards a neighbouring P)", "isotope": "139La", "quadrupole_coupling_size_MHz": 42.1, "highest_NQR_line_MHz": 8.99}, "Ge": {"Vzz_1e21_V_per_m2": -13.8, "asymmetry": 0.24, "isotope": "73Ge", "quadrupole_coupling_size_MHz": 65.5, "highest_NQR_line_MHz": 10.9}, "P": {"Vzz_1e21_V_per_m2": -1.12, "asymmetry": 0.11}}}, "structure": {"cell": {"a": 4.422, "b": 23.893, "c": 4.16}, "sites": [["La", "4c", 0, 0.0676, 0.25], ["La", "4c", 0, 0.311, 0.25], ["Ge", "4c", 0, 0.4638, 0.25], ["P", "4c", 0, 0.188, 0.25]], "relaxed_in": "r²SCAN+rVV10", "starting_structure": "a calculated one from the Alexandria database"}, "ground_state": {"method": "r²SCAN+rVV10", "program": "dft", "energy_above_hull_meV_per_atom": 6, "magnetic_order": "none"}, "notes_on_the_results": {"notes": ["At Ge and P, a coarser mesh of k-points may change the gradient by up to a quarter, or by 0.04 × 10²¹ V/m² where it is small."]}, "run_times": {"this_property": ["r²SCAN+rVV10 single point with electric field gradients, 2 runs (8 atoms): 15 s (880 k-points) and 24 s (1,980 k-points) on 16 vCPUs (AMD EPYC)."]}}